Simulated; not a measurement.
{"material": "amorphous Hf₅₂Y₄₈ oxide", "nominal_atomic_percent": {"Hf": 18.84, "O": 63.77, "Y": 17.39}, "how_its_cells_were_made": "The learned potential PET-MAD-S 1.6 cooled 6 melts of about 101 atoms (starting temperature 4200 to 4500 K) at 92 to 290 K/ps, with its pressure corrected to DFT's, to 45% of their starting temperature, and then to 300 K in a few ps. VASP, in r²SCAN+rVV10 without spin, then relaxed each glass's atoms and volume at 0 K. Springs kept the hot anions from pairing. So fast a quench leaves more disorder than a real glass has, and the composition may really crystallise or unmix.", "cell": "Number 2 of 6. One cell's values scatter about the glass's.", "atoms_in_the_cell": {"Hf": 19, "O": 65, "Y": 18}, "structure": {"method": "A learned potential's quench, last relaxed in r²SCAN+rVV10 by our DFT code.", "cubic_cell_side_angstrom": 11.016, "positions_angstrom": {"Hf": [[4.18, 10.35, 9.13], [8.8, 5.8, 1.29], [1.28, 1.05, 0.41], [10.62, 4.49, 3.57], [1.02, 1.1, 8.12], [3.8, 6.01, 0.46], [10.58, 8.52, 6.54], [7.72, 6.34, 5.96], [6.46, 0.62, 3.79], [9.43, 1.9, 2.01], [5.8, 9.2, 5.74], [3.41, 1.49, 5.77], [3.95, 2.7, 10.27], [2.54, 9.62, 6.44], [6.48, 7.95, 0.26], [0.98, 4.22, 10.76], [7.79, 3.51, 4.52], [5.8, 6.36, 3.09], [6.36, 1.61, 7.66]], "O": [[0.16, 0.12, 9.9], [10.21, 6.23, 2.72], [2.76, 4.93, 9.92], [10.32, 2.01, 7.6], [1.28, 8.38, 5.47], [4.88, 7.6, 1.72], [1.39, 4.98, 4.23], [4.96, 2.06, 0.82], [4.99, 5.79, 7.67], [7.16, 3.09, 8.57], [7.18, 1.89, 5.73], [2.66, 10.65, 10.47], [10.6, 5.69, 0.21], [5.14, 1.15, 9.42], [4.61, 2.5, 7.09], [5.18, 4.23, 10.38], [2.43, 2.8, 0.73], [2.22, 11.01, 5.05], [7.52, 5.51, 3.81], [3.73, 2.9, 4.48], [8.0, 0.4, 7.92], [10.13, 10.02, 5.15], [2.45, 5.46, 6.61], [9.53, 8.71, 8.19], [6.61, 2.56, 3.14], [4.55, 4.84, 1.99], [1.7, 2.39, 6.58], [0.4, 2.93, 2.67], [8.06, 0.11, 2.33], [4.41, 5.87, 4.38], [7.7, 7.26, 9.84], [10.47, 8.92, 2.49], [3.02, 0.3, 7.61], [5.61, 10.13, 7.65], [7.59, 9.77, 10.69], [1.97, 2.2, 9.49], [8.05, 1.95, 0.41], [9.35, 7.4, 5.37], [0.66, 7.29, 8.03], [5.07, 6.87, 10.14], [3.1, 8.79, 8.32], [1.95, 5.35, 1.38], [5.14, 9.56, 10.75], [10.71, 0.42, 1.63], [6.87, 7.93, 6.9], [10.74, 2.63, 0.14], [10.98, 4.44, 8.94], [0.73, 10.14, 7.43], [6.73, 4.52, 5.92], [8.29, 4.64, 10.61], [7.45, 10.27, 4.97], [2.51, 7.7, 0.03], [2.2, 0.12, 1.98], [8.5, 5.76, 7.67], [9.67, 4.29, 5.32], [6.74, 5.89, 1.22], [8.12, 7.92, 1.62], [8.85, 3.96, 2.29], [3.95, 8.43, 5.63], [4.99, 0.16, 5.21], [5.39, 10.66, 2.42], [10.65, 8.25, 10.78], [2.2, 8.36, 2.87], [9.19, 1.93, 4.06], [6.53, 7.87, 4.3]], "Y": [[9.86, 6.56, 9.21], [6.49, 3.64, 1.09], [7.57, 9.31, 8.54], [6.41, 0.39, 0.59], [3.57, 9.5, 1.44], [9.14, 0.78, 6.03], [0.57, 4.22, 6.79], [3.14, 6.54, 8.39], [9.13, 2.85, 9.54], [9.49, 9.78, 0.73], [1.1, 9.08, 9.49], [4.5, 4.48, 6.08], [0.75, 7.3, 1.46], [2.69, 3.67, 2.76], [0.89, 10.19, 3.47], [2.53, 6.86, 4.6], [8.65, 8.78, 3.72], [6.61, 5.38, 9.05]]}}, "density": {"method": "The volume that VASP's r²SCAN+rVV10 gave after the learned potential's quench.", "known_error": "It was 4% from the measured density (root mean square) in 45 oxide glasses and dense films.", "g_per_cm3": 7.49}, "thermal_conductivity": {"method": "Calculated by the harmonic theory of Allen and Feldman, in r²SCAN+rVV10 without spin, by our plane-wave PAW DFT code. That relaxed the cell's atoms again at its volume, to 0.003 eV/Å, and found its force constants by perturbation theory, at 500 eV and Γ. They were interpolated to 4×4×4 wavevectors, with the long-ranged forces of the Born charges. A mode's diffusivity sums its couplings to the others by the heat flux, and we gave that sum's delta function a Gaussian's standard deviation of 1 meV, which is four spacings of the lower half of the modes. The modes have Bose–Einstein statistics, and the structure is frozen at every temperature. Anharmonicity, the long free paths of sound waves, any electrons' heat and a film's interfaces are left out.", "known_error": "It usually reads low, and it failed its check on films. For about 55 bulk oxide glasses at room temperature, it gave a median 0.8 of the measured value, and 0.65 to 1.1 for eight in ten. About a quarter of those were measured as diffusivities, which we multiplied by our own heat capacities. For 19 oxide and nitride films the median was 0.8 too, but that range was 0.5 to 1.6, and it predicted the changes between one laboratory's films no better than assuming none. In–Zn and In–Ga–Zn oxides read 0.45 to 0.75, and no oxide of Hf or Zr could be checked. Other temperatures are nearly unchecked, and the cold values can be much lower still, as Si₃N₄'s was at 100 K.", "cautions": ["Some of these results are doubtful; see the notes after them."], "at_300_k_w_per_m_k": 0.874, "along_x_y_and_z_at_300_k_w_per_m_k": [0.923, 0.857, 0.842], "by_temperature_w_per_m_k": {"100 K": 0.441, "150 K": 0.61, "200 K": 0.731, "250 K": 0.816, "300 K": 0.874, "400 K": 0.945, "500 K": 0.983, "600 K": 1.01}, "notes_on_the_results": {"cautions": ["In this cell, the Bragg reflections are near or over our limit for a glass, so there may be some crystalline order."]}}, "dielectric_response": {"method": "Perturbation theory in r²SCAN+rVV10 by our DFT code, on a shifted 2×2×2 mesh, with the ions' part from the harmonic modes at Γ. One soft mode can dominate that part in a cell.", "known_error": "These weren't themselves checked against measurements. In 356 oxide cells both constants were a median 2% above those of a method in VASP, whose static constant erred by about 25% against measured oxides. That one was 1.6 to 1.8 times too high for five of nine films with much La or Zr, and only 0.4 to 0.6 of the four highest measured constants, those of Nb₂O₅, SrTa₂O₆, LaLuO₃ and a bismuth borate.", "electronic_dielectric_constant": 4.16, "static_dielectric_constant": 20.9, "mean_born_charges_e": {"Hf": 4.79, "O": -2.46, "Y": 3.84}}, "notes_on_the_results": {"remarks": ["1 of the 6 melts showed Bragg peaks at first, and ended amorphous only when cooled again, faster."]}, "run_times": ["r²SCAN+rVV10 relaxation, perturbation theory with a field and Allen–Feldman sums in our DFT code (102 atoms): 828 s on 16 vCPUs (AMD EPYC)."]}